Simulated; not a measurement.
{"formula": "LiYF4", "space_group": "I4_1/a", "property": "relaxed structure and ground state", "method": {"name": "SCAN", "program": "VASP 6.6.1", "in_general": "The crystal is relaxed with density functional theory in VASP, a plane-wave PAW code, using SCAN, a meta-GGA functional, with spin. DFT starts from a learned potential's guess (PET-MAD or PET-OMat) where that lies near the starting structure, and from the starting structure too where the guess goes far. A few collinear magnetic orders are tried wherever a moment survives, and the relaxation keeps the starting symmetry unless such an order lowers it. All this is at 0 K, for perfectly ordered crystals, without zero-point energy, spin–orbit coupling, a Hubbard U or long-range dispersion forces. VASP gives the energies, forces and stresses, and our own optimiser moves the atoms and the cell, with the stress corrected for the finite cutoff."}, "structure": {"origin_choice": 2, "cell": {"a": 5.149, "c": 10.706}, "sites": [["Li", "4a", 0, 0.25, 0.125], ["Y", "4b", 0, 0.25, 0.625], ["F", "16f", 0.1634, 0.0301, 0.7937]], "relaxed_in": "SCAN", "starting_structure": "a measured one from the Crystallography Open Database", "before_relaxation": {"space_group": "I4_1/a", "origin_choice": 2, "cell": {"a": 5.164, "c": 10.741}, "sites": [["Li", "4a", 0, 0.25, 0.125], ["Y", "4b", 0, 0.25, 0.625], ["F", "16f", 0.1645, 0.0317, 0.7937]]}}, "values": {"volume_Å3_per_atom": 11.83, "density_g_per_cm3": 4.02, "formation_energy_eV_per_atom": -4.084, "band_gap_eV": 8.82, "least_direct_gap_eV": 8.87, "magnetic_order": "none"}, "measured": ["Measured at an unlisted temperature: a = 5.164 Å and c = 10.741 Å (Garcia and Ryan, Acta Crystallographica C, 1993; COD 2001129). The relaxed volume is 0.9% smaller. In the measured cell, the relaxed fractional coordinates put every atom within 0.01 Å of its measured place."], "notes_on_the_results": {"notes": ["Relaxed LiYF₄: space group I4_1/a, 12 atoms in the primitive cell, 11.83 Å³ per atom, 4.02 g/cm³", "Neighbours: Li has 4 F at 1.88 Å [LiF₄ tetrahedron, angles 102 to 125°]. Y has 8 F (4 at 2.25 and 4 at 2.29 Å) [YF₈ triangular dodecahedron]. F has 1 Li at 1.88 Å and 2 Y at 2.25 and 2.29 Å. The shortest Li–Y distance is 3.64 Å, Li–Li 3.71 Å and Y–Y 3.71 Å.", "Formation energy: −4.084 eV per atom, from bcc Li (space group Im-3m), hcp Y (space group P6_3/mmc, ferromagnetic in SCAN, unlike the real metal) and F₂ molecules.", "Magnetism: no moments survive from a start with parallel spins.", "Band gap (SCAN): 8.82 eV, indirect, from the zone-boundary point k = (0, 0, 1) to Γ. The least direct gap is 8.87 eV, at Γ. Here k is in the reciprocal axes of the conventional cell."]}, "run_times": {"this_calculation": ["VASP, SCAN single point, 2 runs (12 atoms): 3.8 min (128 k-points) and 5.0 min (32 k-points, spin-polarised, light settings) on 4 vCPUs (AMD EPYC).", "The learned potential PET-OMat, finite-difference Hessian to precondition DFT's relaxation (12 atoms): 10 s on 4 vCPUs (AMD EPYC).", "VASP, SCAN relaxation (12 atoms, 32 k-points, 3 steps): 2.1 min on 16 vCPUs (Intel Xeon).", "VASP, SCAN single point with band energies (12 atoms, 75 k-points, bands at 86 k-points): 2.9 min on 16 vCPUs (AMD EPYC).", "Together these used 1.9 vCPU-hours."]}}